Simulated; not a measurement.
{"material": "amorphous SiO₂/largely crystalline HfO₂ with an oxide layer of 50% La and 50% Ra", "family": "dipole layers between amorphous silica and largely crystalline hafnia", "design": {"dopant": "La", "codopant": "Ra", "share": 50}, "added_cations_1e14_per_cm2": {"La": 3.63, "Ra": 3.63}, "method": "Learned potentials made this structure. NEP89 quenched the two films, and PET-MAD relaxed them, and then, with every mass set to 25 u, melted the middle of the stack at 5000 K, held it at 3200 K for 4.5 ps, cooled it to 1400 K in 9 ps and then to 100 K, and relaxed it. r²SCAN at 500 eV (PAW, Γ point, dipole correction) then relaxed it for up to 12 steps, towards 0.12 eV/Å. Atoms tagged 0 stayed where the potentials put them, and those tagged 2 moved as one body. The undoped stacks' and crystalline oxides' values were calculated beforehand in the DFT code, with the same PAW files. A threshold shift is the vacuum step of a blank, which is the same stack with a layer of HfO₂, less this stack's.", "check_against_measurements": "This method missed its check: for six elements, differences between mean shifts were 0.32 V off, where 0.25 was allowed and predicting no change gives 0.44. That supports a large change's direction, and not its size. The other quantities are unchecked. No measured shift was compared for Ra.", "limits": "There is no silicon channel, gate metal or fixed charge, and the layer was put at the interface by hand. The potentials have no explicit long-range electrostatics. PET-MAD's energies favour large dipoles more than r²SCAN's do, so it probably exaggerates differences between layers. The slab's free faces can set its gap. The melt's height is fixed by an assumed volume for each oxide, which the added thickness mostly repeats.", "note": "This is one small glass. Its step scatters from glass to glass by 0.6 to 1.2 V, depending on the layer, so only the mean of many is a prediction. A state's shares are as the DFT code divides it among the atoms, and another division would give other shares.", "zero_of_the_shifts": "The blank only adds HfO₂ to HfO₂, which should shift nothing, yet its vacuum step lies 0.26 ± 0.05 V from that of the stack with no layer, for an unknown cause. So the zero of these shifts is unsure by about that much, and those from the blank were mostly more negative than the measured ones.", "threshold_shift_of_all_cells_V": {"mean": -1.103, "standard_error": 0.084, "cells": 127, "mean_from_the_stack_with_no_layer": -0.842}, "r2SCAN": {"vacuum_step_hafnia_less_silica_eV": -0.525, "slab_gap_eV": 4.394, "highest_filled_state_shares": {"Si": 0.0, "O": 0.92, "Hf": 0.04, "Ra": 0.03, "La": 0.02}, "lowest_empty_state_shares": {"Si": 0.01, "O": 0.54, "Hf": 0.31, "Ra": 0.04, "La": 0.09}, "threshold_shift_V": -1.015, "largest_force_left_eV_per_angstrom": 0.069, "dopants": {"La": {"effective_coordination_number": 5.11, "oxygen_bond_angstrom": 2.416, "share_of_its_oxygens_on_Si": 0.57, "share_of_its_oxygens_on_Hf": 0.62}, "Ra": {"effective_coordination_number": 6.55, "oxygen_bond_angstrom": 2.822, "share_of_its_oxygens_on_Si": 0.2, "share_of_its_oxygens_on_Hf": 0.88}}, "Si_O_Si_bridges": 41, "oxygens_on_one_Si": 14, "O_O_bonds": 0}, "structure_from_the_learned_potentials": {"cell_angstrom": [10.5, 10.5, 30.0], "elements": "Si O Si O O O O Si Si Si O Si Si O O O O O Si O O O Si Si O O Si O O Si Si O Si O O O O O Si O O Si O O O O O Si Si O O O O Si Si O O O O O O Si Si O O O O Si O Si O O O Hf Hf O Hf Hf O Hf Hf O O O O O O O O O Hf Hf Hf O O O O O O O Hf Hf Hf Hf O O O O Hf O O O Hf O O Hf O O O O O Hf O O O O O Hf O O O O Hf O Hf Hf Hf Hf O O O O O Hf Ra O La La La Ra O O Ra Ra O O O La O O O O", "tags": "111110010000110110011101010101100001001110000101001011000001110010111011222111211211211111222111121211121212111112122212112122121112111112111221111111111111111111", "positions_angstrom": [[6.473, 5.684, 9.562], [3.842, 9.379, 15.228], [0.389, 4.151, 10.264], [3.8, 1.062, 12.01], [7.328, 1.133, 9.562], [4.228, 0.771, 5.954], [3.615, 0.023, 8.308], [0.783, 6.983, 9.828], [8.544, 1.323, 6.069], [1.654, 8.799, 6.574], [7.317, 7.693, 6.051], [6.32, 3.353, 6.106], [3.414, 5.182, 12.569], [6.187, 2.389, 12.144], [10.498, 6.438, 8.495], [7.097, 6.134, 10.968], [2.017, 8.386, 16.682], [3.289, 8.769, 6.405], [4.272, 9.977, 6.923], [1.157, 9.923, 14.682], [0.226, 10.187, 12.29], [0.25, 8.342, 10.473], [1.027, 1.058, 5.785], [6.327, 2.398, 9.153], [3.034, 5.487, 7.97], [5.027, 1.805, 9.925], [7.544, 6.204, 6.693], [2.39, 7.225, 9.685], [8.376, 9.32, 7.934], [5.334, 1.178, 11.418], [0.468, 2.758, 12.795], [3.107, 3.1, 7.08], [0.102, 6.146, 6.915], [7.594, 2.522, 5.521], [7.888, 10.376, 5.654], [9.35, 3.828, 10.191], [9.104, 5.886, 6.386], [1.35, 9.315, 8.115], [3.252, 1.992, 13.166], [9.522, 0.02, 10.052], [0.552, 5.716, 10.828], [2.081, 4.222, 7.615], [1.308, 1.248, 7.39], [0.946, 4.78, 6.608], [2.177, 1.953, 5.007], [3.566, 3.587, 12.994], [8.712, 1.345, 7.714], [0.017, 9.37, 13.682], [7.343, 9.203, 6.654], [6.665, 4.953, 6.113], [0.402, 3.88, 13.973], [1.139, 9.95, 5.527], [6.13, 10.343, 11.884], [3.445, 6.015, 9.492], [8.544, 0.18, 8.838], [5.803, 9.532, 7.046], [6.145, 2.661, 7.584], [0.892, 7.412, 6.265], [7.179, 6.339, 8.272], [1.659, 1.772, 13.401], [1.322, 3.801, 8.983], [0.36, 9.932, 10.71], [2.012, 0.276, 8.502], [4.918, 3.121, 5.269], [3.373, 5.206, 10.943], [10.025, 1.533, 5.425], [1.57, 0.34, 10.069], [2.323, 9.682, 15.775], [6.549, 3.995, 9.675], [3.613, 2.255, 5.78], [5.0, 6.36, 9.415], [1.128, 3.297, 11.444], [2.129, 9.538, 23.144], [9.135, 7.866, 24.275], [0.396, 5.43, 22.666], [0.295, 6.141, 20.756], [9.151, 2.5, 22.086], [4.717, 0.591, 16.16], [9.144, 4.44, 23.172], [5.016, 3.85, 14.883], [5.495, 7.525, 20.396], [7.386, 6.621, 24.402], [5.67, 1.73, 20.063], [7.395, 1.053, 21.909], [5.633, 1.474, 23.849], [9.132, 1.544, 15.909], [5.929, 9.491, 20.231], [3.902, 6.112, 20.656], [5.724, 6.837, 18.514], [2.594, 1.599, 20.037], [3.876, 0.138, 23.682], [7.377, 0.138, 23.693], [5.632, 7.874, 24.268], [7.598, 0.696, 17.827], [3.897, 3.522, 21.575], [4.557, 0.181, 18.034], [9.012, 6.792, 18.389], [3.887, 9.06, 24.985], [6.982, 3.14, 14.654], [9.136, 1.47, 23.865], [0.354, 7.463, 17.549], [0.124, 5.932, 13.961], [7.072, 6.329, 17.217], [3.896, 5.433, 22.665], [5.371, 2.583, 16.628], [2.134, 1.474, 23.847], [7.36, 6.526, 20.7], [2.124, 6.967, 22.468], [4.173, 0.192, 19.971], [4.01, 0.96, 21.912], [10.006, 9.25, 17.088], [0.39, 6.199, 15.909], [2.133, 2.446, 22.022], [5.646, 4.447, 23.162], [8.616, 9.404, 20.114], [0.374, 0.136, 23.692], [5.626, 6.966, 22.462], [3.885, 6.619, 24.405], [8.942, 1.903, 20.056], [0.381, 9.056, 24.993], [7.771, 4.307, 17.32], [7.406, 0.521, 19.876], [7.375, 9.059, 24.993], [6.58, 0.277, 15.406], [2.145, 4.444, 23.163], [0.386, 6.615, 24.412], [7.404, 3.605, 21.591], [7.4, 5.43, 22.664], [0.416, 3.533, 21.518], [1.16, 3.049, 17.872], [9.485, 2.202, 12.641], [5.634, 9.539, 23.133], [7.45, 2.516, 16.525], [1.918, 6.333, 18.433], [8.315, 9.882, 16.339], [9.146, 7.552, 20.399], [5.666, 2.547, 22.074], [2.131, 7.87, 24.273], [3.273, 4.322, 15.8], [0.533, 8.308, 19.516], [0.403, 1.057, 21.882], [9.138, 6.963, 22.467], [9.129, 9.534, 23.147], [2.113, 7.198, 20.277], [3.674, 3.737, 18.674], [7.455, 8.039, 16.245], [7.916, 4.118, 11.932], [0.982, 2.404, 15.867], [3.316, 6.539, 15.696], [6.767, 7.608, 13.129], [9.027, 9.679, 14.304], [4.772, 5.633, 13.407], [0.48, 0.446, 19.155], [9.838, 4.235, 19.059], [8.732, 5.752, 13.438], [2.233, 5.926, 13.398], [4.091, 1.83, 14.546], [7.649, 1.004, 13.375], [5.67, 5.589, 15.907], [0.181, 7.828, 13.407], [3.441, 8.735, 20.173], [2.474, 0.625, 16.497]]}, "structure_after_r2SCAN": {"cell_angstrom": [10.5, 10.5, 30.0], "elements": "Si O Si O O O O Si Si Si O Si Si O O O O O Si O O O Si Si O O Si O O Si Si O Si O O O O O Si O O Si O O O O O Si Si O O O O Si Si O O O O O O Si Si O O O O Si O Si O O O Hf Hf O Hf Hf O Hf Hf O O O O O O O O O Hf Hf Hf O O O O O O O Hf Hf Hf Hf O O O O Hf O O O Hf O O Hf O O O O O Hf O O O O O Hf O O O O Hf O Hf Hf Hf Hf O O O O O Hf Ra O La La La Ra O O Ra Ra O O O La O O O O", "tags": "111110010000110110011101010101100001001110000101001011000001110010111011222111211211211111222111121211121212111112122212112122121112111112111221111111111111111111", "positions_angstrom": [[6.501, 5.676, 9.59], [3.888, 9.023, 15.084], [0.379, 4.073, 10.258], [3.864, 0.802, 11.91], [7.337, 1.128, 9.544], [4.228, 0.771, 5.954], [3.615, 0.023, 8.308], [0.794, 6.913, 9.849], [8.544, 1.323, 6.069], [1.654, 8.799, 6.574], [7.317, 7.693, 6.051], [6.32, 3.353, 6.106], [3.557, 4.897, 12.532], [6.212, 2.233, 12.166], [10.498, 6.438, 8.495], [7.141, 6.095, 10.986], [2.09, 8.114, 16.661], [3.289, 8.769, 6.405], [4.272, 9.977, 6.923], [1.173, 9.675, 14.667], [0.176, 10.035, 12.282], [0.246, 8.294, 10.422], [1.027, 1.058, 5.785], [6.329, 2.399, 9.157], [3.034, 5.487, 7.97], [5.046, 1.768, 9.914], [7.544, 6.204, 6.693], [2.406, 7.141, 9.744], [8.376, 9.32, 7.934], [5.403, 1.042, 11.365], [0.523, 2.585, 12.752], [3.107, 3.1, 7.08], [0.102, 6.146, 6.915], [7.594, 2.522, 5.521], [7.888, 10.376, 5.654], [9.338, 3.76, 10.185], [9.104, 5.886, 6.386], [1.35, 9.315, 8.115], [3.285, 1.698, 13.081], [9.516, -0.009, 10.052], [0.555, 5.634, 10.828], [2.081, 4.222, 7.615], [1.308, 1.248, 7.39], [0.946, 4.78, 6.608], [2.177, 1.953, 5.007], [3.575, 3.29, 12.913], [8.712, 1.345, 7.714], [0.094, 9.084, 13.609], [7.343, 9.203, 6.654], [6.665, 4.953, 6.113], [0.543, 3.647, 13.978], [1.139, 9.95, 5.527], [6.251, 10.217, 11.755], [3.475, 5.944, 9.516], [8.544, 0.18, 8.838], [5.803, 9.532, 7.046], [6.145, 2.661, 7.584], [0.892, 7.412, 6.265], [7.179, 6.339, 8.272], [1.681, 1.506, 13.264], [1.316, 3.772, 8.964], [0.353, 9.874, 10.69], [2.012, 0.276, 8.502], [4.918, 3.121, 5.269], [3.438, 5.038, 10.905], [10.025, 1.533, 5.425], [1.552, 0.314, 10.068], [2.403, 9.355, 15.683], [6.542, 3.981, 9.677], [3.613, 2.255, 5.78], [5.017, 6.326, 9.423], [1.136, 3.203, 11.41], [2.405, 8.874, 23.069], [9.411, 7.202, 24.199], [0.672, 4.766, 22.591], [0.596, 5.499, 20.664], [9.438, 1.825, 22.015], [4.814, 0.203, 16.054], [9.42, 3.776, 23.096], [5.11, 3.502, 14.775], [5.729, 6.915, 20.341], [7.662, 5.957, 24.327], [5.921, 1.104, 19.997], [7.648, 0.393, 21.842], [5.909, 0.81, 23.773], [9.195, 1.115, 15.741], [6.174, 8.876, 20.114], [4.147, 5.473, 20.569], [5.944, 6.273, 18.458], [2.862, 0.988, 19.986], [4.152, -0.525, 23.606], [7.653, -0.526, 23.618], [5.908, 7.211, 24.192], [7.759, 0.22, 17.754], [4.172, 2.874, 21.517], [4.719, -0.375, 17.903], [9.206, 6.285, 18.318], [4.164, 8.397, 24.909], [7.076, 2.767, 14.605], [9.412, 0.806, 23.789], [0.481, 7.072, 17.509], [0.318, 5.708, 13.889], [7.256, 5.852, 17.104], [4.172, 4.769, 22.589], [5.476, 2.133, 16.571], [2.411, 0.81, 23.771], [7.625, 5.896, 20.631], [2.4, 6.303, 22.392], [4.431, -0.412, 19.859], [4.284, 0.29, 21.838], [10.052, 8.784, 17.059], [0.605, 5.924, 15.824], [2.408, 1.776, 21.939], [5.922, 3.783, 23.086], [8.847, 8.786, 20.077], [0.651, -0.528, 23.616], [5.902, 6.302, 22.387], [4.161, 5.955, 24.33], [9.181, 1.255, 20.016], [0.657, 8.392, 24.918], [7.938, 3.856, 17.199], [7.655, -0.095, 19.796], [7.651, 8.395, 24.918], [6.669, -0.138, 15.291], [2.421, 3.78, 23.088], [0.662, 5.951, 24.336], [7.68, 2.956, 21.511], [7.677, 4.767, 22.589], [0.685, 2.877, 21.46], [1.232, 2.554, 17.836], [9.514, 2.104, 12.584], [5.91, 8.875, 23.057], [7.544, 2.081, 16.433], [2.271, 5.926, 18.231], [8.416, 9.465, 16.235], [9.4, 6.955, 20.348], [5.935, 1.885, 22.001], [2.408, 7.206, 24.198], [3.412, 3.907, 15.788], [0.771, 7.726, 19.488], [0.673, 0.394, 21.818], [9.414, 6.299, 22.391], [9.405, 8.87, 23.072], [2.379, 6.592, 20.172], [3.838, 3.159, 18.648], [7.569, 7.607, 16.169], [7.905, 4.044, 11.97], [1.078, 2.058, 15.818], [3.395, 6.119, 15.994], [6.761, 7.422, 13.313], [9.069, 9.253, 14.198], [5.003, 5.189, 13.276], [0.722, -0.09, 19.038], [9.839, 3.665, 19.089], [8.898, 5.538, 13.456], [2.43, 5.665, 13.399], [4.136, 1.487, 14.447], [7.782, 0.725, 13.265], [5.808, 5.198, 15.829], [0.437, 7.588, 13.261], [3.716, 8.114, 20.134], [2.602, 0.285, 16.429]]}, "run_times": ["melt and quench of 2 cells with the learned potential PET-MAD, 64 runs (162 atoms): 2,928 to 5,736 s each on 4 vCPUs (AMD EPYC, Intel Xeon).", "r²SCAN relaxation, 128 runs (162 atoms): 255 to 2,929 s each on 16 vCPUs (AMD EPYC, Intel Xeon).", "HSE06 single point, 4 runs (162 atoms): 498 to 577 s each on 16 vCPUs (AMD EPYC)."]}